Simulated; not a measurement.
{"series": "Core levels after adsorption of OHx on hydroxylated wurtzite ZnO(0001), with 5.6 bridging OH per nm²", "what_changes": "the number of H", "about": "These values are gathered from the members' own records, and the series may have further members that aren't given here. A pair of members is compared in the methods that have both. The methods disagree on it if two put it in opposite orders, each by more than any stated margin, and it's otherwise too close to tell if one is within that margin. Signs are counted likewise. A percentage is null where the mean size is within the margin. Agreement between methods doesn't show that they're right.", "quantities": [{"quantity": "O 1s binding energy from the clean face's vacuum level, in eV", "methods_and_checks": ["Plane-wave PAW DFT in VASP 6.6.1, as the difference of total energies with and without a core hole, corrected on a surface for the hole's periodic images. Each functional takes the same structure, which r²SCAN+rVV10 in our DFT code relaxed, mostly from a learned potential's proposal. Each element's binding energies are tied to one measured line, so the functionals' agreement on their size shows little, and it's their changes between members that test them. The runs have a frozen core, and on our test molecules r²SCAN's 2p shifts of Al, Si, P and S were on average 6 to 7% larger than all-electron PySCF's, by up to 0.6 eV, and some metals' were off by as large a share or more. A small shift whose initial- and final-state parts nearly cancel can be off by a larger one. A member with unlike atoms of an element gives the sort that its note names. Unless the quantity names an element, that atom can be of another element from one member to the next, as the one that binds comes first. Outside metals each face has its own zero, its vacuum level, so a change of binding energy between faces includes that of their potentials, and spectra wouldn't show it as it stands. Members can differ in their site and coverage, and their own records have the known errors."], "members": [{"member": "O", "note": "1s of O, bonded to O and 2 Zn of the surface; its own record has a doubt. Its energy was slow to settle, probably as electrons drifted into a level that the hole pulls down, so every functional's value may include some or all of that transfer.", "r²SCAN": 534.74, "HSE06": 534.83, "PBEsol": 534.87}, {"member": "H2O", "note": "1s of O in H2O, bonded to 2 H, and to Zn of the surface; its own record has a doubt", "r²SCAN": 535.4, "HSE06": 535.38, "PBEsol": 535.38}], "agreement": {"margin": 0.1, "all methods": {"on_each_member's_sign": {"agree": 2, "disagree": 0}, "on_each_pair's_order": {"agree": 1, "disagree": 0}}, "HSE06 against r²SCAN": {"on_each_member's_sign": {"agree": 2, "disagree": 0}, "on_each_pair's_order": {"agree": 1, "disagree": 0}, "mean_difference": 0.035, "mean_absolute_difference_as_percent_of_the_mean_size": 0.0, "mean_absolute_difference_in_changes_between_members_as_percent_of_their_mean_size": 16.7}, "PBEsol against r²SCAN": {"on_each_member's_sign": {"agree": 2, "disagree": 0}, "on_each_pair's_order": {"agree": 1, "disagree": 0}, "mean_difference": 0.055, "mean_absolute_difference_as_percent_of_the_mean_size": 0.0, "mean_absolute_difference_in_changes_between_members_as_percent_of_their_mean_size": 22.7}}}, {"quantity": "shift from the substrate's own line, of a surface atom that the species has changed, in eV", "methods_and_checks": ["Plane-wave PAW DFT in VASP 6.6.1, as the difference of total energies with and without a core hole, corrected on a surface for the hole's periodic images. Each functional takes the same structure, which r²SCAN+rVV10 in our DFT code relaxed, mostly from a learned potential's proposal. Each element's binding energies are tied to one measured line, so the functionals' agreement on their size shows little, and it's their changes between members that test them. The runs have a frozen core, and on our test molecules r²SCAN's 2p shifts of Al, Si, P and S were on average 6 to 7% larger than all-electron PySCF's, by up to 0.6 eV, and some metals' were off by as large a share or more. A small shift whose initial- and final-state parts nearly cancel can be off by a larger one. A member with unlike atoms of an element gives the sort that its note names. Unless the quantity names an element, that atom can be of another element from one member to the next, as the one that binds comes first. Outside metals each face has its own zero, its vacuum level, so a change of binding energy between faces includes that of their potentials, and spectra wouldn't show it as it stands. Members can differ in their site and coverage, and their own records have the known errors."], "members": [{"member": "O", "note": "2p3/2 of surface Zn bonded to 3 O, and to O of the species; its own record has a doubt. Its polar slab has a field that, by a PBEsol test of one ending, lowers the top's lines against the substrate's own by roughly 0.2 eV, which can be most of a shift.", "r²SCAN": 0.41, "HSE06": 0.5, "PBEsol": 0.33}, {"member": "H2O", "note": "2p3/2 of surface Zn bonded to 3 O, and to O of the species; its own record has a doubt. Its polar slab has a field that, by a PBEsol test of one ending, lowers the top's lines against the substrate's own by roughly 0.2 eV, which can be most of a shift.", "r²SCAN": 0.37, "HSE06": 0.44, "PBEsol": 0.31}], "agreement": {"margin": 0.1, "all methods": {"on_each_member's_sign": {"agree": 2, "disagree": 0}, "on_each_pair's_order": {"agree": 0, "disagree": 0, "too_close_to_tell": 1}}, "HSE06 against r²SCAN": {"on_each_member's_sign": {"agree": 2, "disagree": 0}, "on_each_pair's_order": {"agree": 0, "disagree": 0, "too_close_to_tell": 1}, "mean_difference": 0.08, "mean_absolute_difference_as_percent_of_the_mean_size": 20.5, "mean_absolute_difference_in_changes_between_members_as_percent_of_their_mean_size": null}, "PBEsol against r²SCAN": {"on_each_member's_sign": {"agree": 2, "disagree": 0}, "on_each_pair's_order": {"agree": 0, "disagree": 0, "too_close_to_tell": 1}, "mean_difference": -0.07, "mean_absolute_difference_as_percent_of_the_mean_size": 17.9, "mean_absolute_difference_in_changes_between_members_as_percent_of_their_mean_size": null}}}]}